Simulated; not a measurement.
{"formula": "Nb2VRu5", "space_group": "Pbam", "property": "optical response and colour of a metal", "method": {"name": "r²SCAN", "program": "dft", "known_error": "In our tests on 21 metals, its reflectance near 633 nm missed the measured one by 4 percentage points in the median, but by 19 to 28 in copper, TiN and AuAl₂, and in an earlier test by 38 in VN."}, "notes": ["The spectrum is that of independent particles, without local fields or spin–orbit coupling. The free electrons' damping isn't calculated, but taken as 0.1 eV. The transitions between bands are smeared by 0.1 eV, and their lifetimes, which would smooth peaks and dips, are left out.", "A reflectance is a flat surface's at normal incidence, and the colour is that of its mirror reflection in daylight. They and ε are means over polarisations. The film is free-standing and has that mean ε, and the sunlight is AM1.5G. The sphere is far smaller than the wavelength, and a value for a range is a mean over photon energy.", "The lowest plasmon is taken as the first energy at which ε₁ rises through zero with an ε₂ under 2, or under 5 if that zero is sharp. The strongest peak of energy loss can lie far higher. Over 8 eV ε₁ often grazes zero, so the plasmon can be many eV wide, and another zero could have counted. Its energy hasn't been tested against measurement."], "structure": {"cell": {"a": 5.342, "b": 10.343, "c": 4.228}, "sites": [["Nb", "4g", 0.1521, 0.3583, 0], ["V", "2b", 0, 0, 0.5], ["Ru", "2d", 0, 0.5, 0.5], ["Ru", "4g", 0.171, 0.1052, 0], ["Ru", "4h", 0.1206, 0.7682, 0.5]], "relaxed_in": "r²SCAN", "starting_structure": "a calculated one from the Alexandria database"}, "values": {"unscreened_plasma_energy_of_free_electrons_eV": 3.32, "least_unscreened_plasma_energy_over_polarisations_eV": 2.8, "polarisation_of_plasmon_and_onset": "along a", "lowest_plasmon_eV": 10.62, "interband_onset_eV": null, "reflectance_percent": {"450 nm": 63, "550 nm": 61, "633 nm": 60, "650 nm": 59}, "permittivity_at_633_nm": {"ε1": 19, "ε2": 38}, "interband_ε2": {"0.5 eV": 71, "0.75 eV": 56, "1 eV": 45, "1.25 eV": 35, "1.5 eV": 35, "2 eV": 39, "3 eV": 36, "5 eV": 13}, "colour_CIELAB": {"L*": 82, "a*": -1, "b*": -2, "C*": 2}, "sunlight_absorbed_by_an_opaque_piece_percent": 39, "daylight_through_a_10_nm_film_percent": 9, "width_of_hyperbolic_range_eV": 0.0, "absorption_of_a_small_sphere_in_water_um2_per_um3": {"400 to 700 nm": 5.9, "700 to 1350 nm": 2.9}, "mean_interband_ε2_from_800_to_2500_nm": 46}, "ground_state": {"method": "r²SCAN", "program": "dft", "energy_above_hull_meV_per_atom": 0, "magnetic_order": "none"}, "notes_on_the_results": {"notes": ["The free electrons' plasma energy is 3.32 eV (3.7 along a, 2.8 along b and 3.5 along c). The plasmon is given for light polarised along a, where the crystal conducts best. That polarisation's ε₁ first rises through zero at 0.58 eV, but with an ε₂ of 53 that is too damped to count as a plasmon. The lowest zero that is sharp, or has little loss, is the plasmon at 10.62 eV.", "For light polarised along a, the ε₂ of the transitions between bands is already over 1 at 0.3 eV, the lowest energy that is looked at, so no onset is given. A clear window, in which it stays under 1 just above the plasmon, is looked for only where the plasmon lies under 5 eV.", "At 633 nm, depending on the polarisation, it reflects 59% along a, 57% along b and 62% along c, a contrast of 5 points.", "The absorption of a small sphere of it in water has no strong, clear peak between 0.5 and 5 eV, but rises to 28 μm² per μm³ by 5 eV. The sphere's plasmon needs ε₁ near −3.5 and a small ε₂.", "From 2.83 eV to 3.10 eV, ε₁ is negative for one polarisation and positive for another, and that is the widest of several such stretches. But to count as hyperbolic it has to be larger in size than ε₂ in both, and no such range is 0.05 eV wide. Within that stretch it comes nearest at 2.93 eV, where ε is −1.2 + 36i along a, 0.83 + 38i along b and 1.2 + 37i along c."]}, "run_times": {"this_property": ["r²SCAN single point with independent-particle optics (16 atoms, 252 k-points, 126-point k-mesh for the optics, 272 bands, k·p interpolation between the k-points): 4.4 min on 4 vCPUs (AMD EPYC)."]}}